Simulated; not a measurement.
{"formula": "La2AgSn8", "space_group": "P4/mmm", "property": "Bader charges", "method": {"name": "r²SCAN, with Bader's analysis of the density", "program": "our DFT code", "known_error": "In our tests on over 100 crystals, our DFT code's and VASP's mean charges of an element differed by 0.01 e in the median, and by about 0.3 e at most, in perchlorates, where our DFT code's match a calculation with all the electrons."}, "notes": ["Sites are numbered by element in the order of the structure's list, and are given only where an element's atoms differ by 0.05 e or more.", "A Bader charge is not an oxidation state: in a salt it's usually smaller, and in an alloy it also counts how the atoms share the space.", "Our own script averages the atoms' charges, and gives any maximum of the density on a bond between two like atoms of a non-metal or metalloid to those atoms.", "Electrons between the atoms, as in an electride, count as an atom's unless the density has a maximum there.", "The values leave out spin–orbit coupling.", "The remaining notes are on the crystal's structure and ground state.", "r²SCAN puts grey tin, the reference for Sn, about 0.1 eV per atom too far below white tin, the metal (against the real difference in Mehl et al., arXiv:2010.07168). So a metal's formation energy can be about 0.1 eV too high for each Sn atom, as our fit to measured intermetallics also finds, with a wide scatter. That changes its energy above the hull only where elemental Sn is a competing phase."], "structure": {"cell": {"a": 4.758, "c": 13.329}, "sites": [["La", "2g", 0, 0, 0.3248], ["Ag", "1a", 0, 0, 0], ["Sn", "2e", 0, 0.5, 0.5], ["Sn", "2h", 0.5, 0.5, 0.3093], ["Sn", "4i", 0, 0.5, 0.1297]], "relaxed_in": "r²SCAN", "starting_structure": "a calculated one from the Alexandria database"}, "values": {"mean_charges_e": {"La": 1.34, "Ag": -0.29, "Sn": -0.3}, "charges_of_unlike_sites_e": {"Sn1": -0.5, "Sn2": -0.48, "Sn3": -0.11}, "mean_basin_volumes_Å3": {"La": 23.2, "Ag": 20.9, "Sn": 29.3}}, "ground_state": {"method": "r²SCAN", "program": "our DFT code", "energy_above_hull_meV_per_atom": 98, "magnetic_order": "none"}, "run_times": {"this_property": ["Our DFT code, r²SCAN single point with Bader charges (11 atoms, 288 k-points): 38 s on 4 vCPUs (AMD EPYC)."]}}